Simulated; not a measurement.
{"material": "amorphous SiO₂/largely crystalline HfO₂ with an oxide layer of 75% Ho and 25% Ge", "family": "dipole layers between amorphous silica and largely crystalline hafnia", "design": {"dopant": "Ho", "codopant": "Ge", "share": 25}, "added_cations_1e14_per_cm2": {"Ge": 1.81, "Ho": 5.44}, "method": "Learned potentials made this structure. NEP89 quenched the two films, and PET-MAD relaxed them, and then, with every mass set to 25 u, melted the middle of the stack at 5000 K, held it at 3200 K for 4.5 ps, cooled it to 1400 K in 9 ps and then to 100 K, and relaxed it. r²SCAN in our DFT code at 500 eV (PAW, Γ point, dipole correction) then relaxed it for up to 12 steps, towards 0.12 eV/Å. Atoms tagged 0 stayed where the potentials put them, and those tagged 2 moved as one body. The undoped stacks' and crystalline oxides' values were calculated beforehand in our DFT code, with the same PAW files. A threshold shift is the vacuum step of a blank, which is the same stack with a layer of HfO₂, less this stack's. The learned potential is poor for open 4f shells, so it melted Y in place of Ho, and only the DFT relaxation tells the two apart. There Ho is trivalent, with its 4f electrons held in the core, so their levels are left out of the gap.", "check_against_measurements": "This method missed its check: for six elements, differences between mean shifts were 0.32 V off, where 0.25 was allowed and predicting no change gives 0.44. That supports a large change's direction, and not its size. The other quantities are unchecked. No measured shift was compared for Ge. No measured shift was compared for Ho.", "limits": "There is no silicon channel, gate metal or fixed charge, and the layer was put at the interface by hand. The potentials have no explicit long-range electrostatics. PET-MAD's energies favour large dipoles more than r²SCAN's do, so it probably exaggerates differences between layers. The slab's free faces can set its gap. The melt's height is fixed by an assumed volume for each oxide, which the added thickness mostly repeats.", "note": "This is one small glass. Its step scatters from glass to glass by 0.6 to 1.2 V, depending on the layer, so only the mean of many is a prediction. A state's shares are as our DFT code divides it among the atoms, and another division would give other shares.", "caution": "Some of these results are doubtful; see the notes after them.", "zero_of_the_shifts": "The blank only adds HfO₂ to HfO₂, which should shift nothing, yet its vacuum step lies 0.26 ± 0.05 V from that of the stack with no layer, for an unknown cause. So the zero of these shifts is unsure by about that much, and those from the blank were mostly more negative than the measured ones.", "threshold_shift_of_all_cells_V": {"mean": -0.332, "standard_error": 0.077, "cells": 127, "mean_from_the_stack_with_no_layer": -0.067}, "r2SCAN": {"vacuum_step_hafnia_less_silica_eV": -1.701, "slab_gap_eV": 3.677, "highest_filled_state_shares": {"Si": 0.03, "O": 0.96, "Hf": 0.0, "Ge": 0.0, "Ho": 0.01}, "lowest_empty_state_shares": {"Si": 0.0, "O": 0.39, "Hf": 0.61, "Ge": 0.0, "Ho": 0.0}, "threshold_shift_V": 0.007, "largest_force_left_eV_per_angstrom": 0.113, "dopants": {"Ge": {"effective_coordination_number": 3.93, "oxygen_bond_angstrom": 1.748, "share_of_its_oxygens_on_Si": 0.25, "share_of_its_oxygens_on_Hf": 0.5}, "Ho": {"effective_coordination_number": 4.77, "oxygen_bond_angstrom": 2.218, "share_of_its_oxygens_on_Si": 0.58, "share_of_its_oxygens_on_Hf": 0.42}}, "Si_O_Si_bridges": 39, "oxygens_on_one_Si": 18, "O_O_bonds": 0}, "structure_from_the_learned_potentials": {"cell_angstrom": [10.5, 10.5, 29.0], "elements": "Si O O O O O Si O O O O O Si Si O Si O O O Si O O O Si O Si Si Si O O Si Si O Si Si Si O O O Si Si O Si O O Si O O O O O Si O Si O O O O Si O Si O Si O O O O O O O O O O O O O O O Hf Hf O O O O O Hf Hf Hf Hf O O O O O O O Hf O Hf Hf O Hf O Hf Hf O O O O O Hf O O O O O O Hf O O O Hf O O Hf Hf O Hf O O Hf O Hf Hf O Hf O O O O O O Hf Hf O Ge Ho O O O O O O Ge Ho O Ho O O Ho Ho O O O Ho", "tags": "110111110011111110000100100001110110001000001000001010101010001011100111111222121221212111212211212222212221112112122112121111122212212211122211111111111111111111111", "positions_angstrom": [[10.331, 3.185, 11.188], [2.67, 4.474, 13.006], [5.498, 1.942, 7.713], [5.374, 7.649, 11.652], [0.038, 2.509, 12.653], [3.633, 8.153, 9.681], [2.655, 6.921, 9.333], [4.729, 10.14, 15.589], [8.62, 5.064, 6.614], [3.021, 6.167, 7.92], [6.528, 6.712, 18.565], [9.031, 4.088, 11.137], [4.99, 8.628, 10.456], [9.636, 2.626, 14.05], [7.721, 5.516, 16.205], [8.168, 9.804, 13.246], [9.95, 4.188, 14.483], [2.45, 4.68, 5.711], [6.457, 4.384, 7.942], [3.416, 8.642, 6.175], [3.221, 0.674, 7.353], [7.96, 5.624, 9.333], [1.993, 8.897, 6.97], [6.089, 3.212, 6.891], [1.087, 6.553, 12.564], [8.752, 9.887, 7.236], [2.376, 6.126, 6.405], [6.188, 8.374, 7.726], [5.011, 3.895, 5.888], [3.69, 1.607, 9.807], [1.917, 5.253, 11.85], [3.559, 0.719, 11.192], [9.232, 0.253, 5.936], [7.615, 4.795, 10.77], [0.854, 7.083, 14.134], [0.744, 7.982, 7.497], [3.233, 3.182, 7.706], [9.786, 8.64, 7.408], [1.138, 7.607, 9.08], [7.53, 5.58, 7.73], [8.826, 3.444, 6.515], [0.48, 1.343, 7.554], [0.002, 1.269, 5.994], [3.533, 9.895, 5.144], [2.718, 6.008, 10.644], [3.462, 3.5, 6.107], [7.404, 2.807, 6.043], [4.726, 8.61, 7.108], [8.807, 0.345, 8.555], [3.287, 2.171, 5.2], [8.718, 9.881, 14.81], [3.953, 1.818, 8.255], [9.779, 6.892, 14.578], [2.821, 0.724, 5.747], [3.906, 1.68, 12.456], [9.991, 2.781, 5.587], [6.534, 3.624, 11.045], [9.069, 2.975, 8.057], [6.58, 7.148, 12.65], [6.768, 6.92, 7.307], [9.789, 1.638, 8.614], [0.836, 6.633, 6.567], [3.384, 10.288, 16.373], [7.237, 9.408, 7.062], [4.766, 10.124, 11.009], [10.323, 1.971, 10.091], [1.051, 4.207, 10.961], [3.229, 7.18, 5.494], [1.272, 0.677, 5.233], [7.356, 5.947, 11.887], [2.39, 9.024, 16.323], [6.154, 8.605, 9.316], [2.234, 3.616, 16.299], [6.239, 0.252, 18.112], [9.018, 1.829, 20.225], [10.088, 5.355, 23.807], [2.031, 5.361, 23.846], [7.599, 3.613, 22.038], [2.406, 2.271, 17.85], [0.883, 0.105, 23.426], [8.908, 8.901, 20.201], [10.126, 3.605, 21.849], [2.032, 8.854, 23.846], [6.693, 4.04, 18.979], [4.833, 5.367, 23.788], [10.228, 0.033, 19.579], [3.464, 8.86, 22.311], [10.356, 3.409, 19.689], [1.674, 5.417, 17.037], [3.6, 8.879, 20.122], [4.834, 1.866, 23.789], [8.95, 7.315, 18.256], [10.125, 7.107, 21.85], [4.874, 7.112, 21.829], [10.214, 5.351, 16.954], [6.151, 1.808, 20.09], [8.716, 5.363, 22.334], [4.877, 2.749, 14.766], [8.716, 1.863, 22.333], [0.884, 7.108, 23.428], [7.601, 7.115, 22.038], [6.124, 0.115, 23.421], [4.833, 8.864, 23.785], [2.261, 8.705, 18.442], [0.885, 3.606, 23.428], [2.345, 0.107, 22.028], [4.873, 3.61, 21.833], [4.374, 2.773, 17.834], [9.361, 5.352, 20.037], [4.062, 5.34, 20.126], [6.126, 3.614, 23.421], [4.96, 4.994, 16.591], [1.56, 4.038, 18.713], [7.273, 5.364, 23.851], [3.585, 1.909, 20.114], [2.348, 3.61, 22.031], [10.088, 8.863, 23.805], [7.517, 8.888, 18.466], [1.758, 6.393, 15.279], [2.035, 1.856, 23.846], [6.08, 8.92, 19.877], [6.126, 7.114, 23.418], [6.812, 2.408, 16.69], [5.949, 6.762, 14.06], [4.89, 7.192, 19.633], [8.102, 5.371, 18.232], [0.901, 1.669, 19.161], [3.465, 1.859, 22.314], [7.276, 1.866, 23.856], [7.598, 0.116, 22.039], [4.923, 3.51, 19.758], [7.273, 8.866, 23.852], [3.464, 5.362, 22.313], [4.919, 0.166, 19.65], [2.345, 7.11, 22.026], [8.716, 8.865, 22.332], [9.031, 3.417, 18.226], [2.452, 1.099, 16.013], [0.968, 8.699, 13.912], [4.872, 0.113, 21.832], [10.093, 1.856, 23.802], [10.124, 0.103, 21.847], [10.251, 7.309, 19.761], [7.523, 1.942, 18.622], [8.058, 2.489, 13.896], [5.344, 3.351, 16.351], [6.167, 2.327, 12.778], [2.142, 10.477, 11.361], [3.922, 7.463, 17.912], [6.958, 8.671, 16.604], [0.97, 8.924, 20.084], [0.566, 9.817, 17.833], [1.342, 6.864, 18.532], [9.29, 5.46, 15.435], [6.79, 0.224, 15.702], [3.438, 0.089, 18.063], [5.651, 6.974, 16.123], [7.699, 8.312, 12.807], [8.67, 0.196, 18.213], [2.673, 2.699, 14.171], [0.628, 9.114, 11.763], [0.004, 1.66, 15.017], [9.401, 10.149, 12.251], [6.816, 0.238, 13.326], [0.279, 10.11, 15.635]]}, "structure_after_r2SCAN": {"cell_angstrom": [10.5, 10.5, 29.0], "elements": "Si O O O O O Si O O O O O Si Si O Si O O O Si O O O Si O Si Si Si O O Si Si O Si Si Si O O O Si Si O Si O O Si O O O O O Si O Si O O O O Si O Si O Si O O O O O O O O O O O O O O O Hf Hf O O O O O Hf Hf Hf Hf O O O O O O O Hf O Hf Hf O Hf O Hf Hf O O O O O Hf O O O O O O Hf O O O Hf O O Hf Hf O Hf O O Hf O Hf Hf O Hf O O O O O O Hf Hf O Ge Ho O O O O O O Ge Ho O Ho O O Ho Ho O O O Ho", "tags": "110111110011111110000100100001110110001000001000001010101010001011100111111222121221212111212211212222212221112112122112121111122212212211122211111111111111111111111", "positions_angstrom": [[10.407, 3.126, 11.17], [2.818, 4.584, 12.879], [5.498, 1.942, 7.713], [5.372, 7.545, 11.531], [0.105, 2.385, 12.606], [3.588, 8.212, 9.688], [2.692, 6.935, 9.3], [5.029, 10.527, 15.15], [8.62, 5.064, 6.614], [3.021, 6.167, 7.92], [6.838, 6.838, 18.204], [9.113, 4.04, 11.117], [4.997, 8.614, 10.427], [9.698, 2.658, 13.98], [7.934, 5.648, 15.877], [8.337, 9.712, 12.877], [9.993, 4.281, 14.108], [2.45, 4.68, 5.711], [6.457, 4.384, 7.942], [3.416, 8.642, 6.175], [3.221, 0.674, 7.353], [8.054, 5.61, 9.286], [1.993, 8.897, 6.97], [6.089, 3.212, 6.891], [1.193, 6.61, 12.298], [8.752, 9.887, 7.236], [2.376, 6.126, 6.405], [6.188, 8.374, 7.726], [5.011, 3.895, 5.888], [3.756, 1.618, 9.801], [2.008, 5.253, 11.711], [3.641, 0.714, 11.155], [9.232, 0.253, 5.936], [7.711, 4.738, 10.679], [1.043, 7.213, 13.847], [0.744, 7.982, 7.497], [3.233, 3.182, 7.706], [9.786, 8.64, 7.408], [1.154, 7.623, 9.095], [7.53, 5.58, 7.73], [8.826, 3.444, 6.515], [0.48, 1.343, 7.554], [0.002, 1.269, 5.994], [3.533, 9.895, 5.144], [2.85, 5.918, 10.502], [3.462, 3.5, 6.107], [7.404, 2.807, 6.043], [4.726, 8.61, 7.108], [8.807, 0.345, 8.555], [3.287, 2.171, 5.2], [9.003, 9.939, 14.38], [3.953, 1.818, 8.255], [9.98, 7.037, 14.306], [2.821, 0.724, 5.747], [4.081, 1.687, 12.37], [9.991, 2.781, 5.587], [6.637, 3.551, 10.835], [9.069, 2.975, 8.057], [6.6, 7.067, 12.506], [6.768, 6.92, 7.307], [9.789, 1.638, 8.614], [0.836, 6.633, 6.567], [3.677, 10.452, 15.932], [7.237, 9.408, 7.062], [4.816, 10.095, 11.005], [10.378, 1.936, 10.065], [1.127, 4.149, 10.921], [3.229, 7.18, 5.494], [1.272, 0.677, 5.233], [7.398, 5.858, 11.8], [2.758, 9.138, 15.881], [6.158, 8.606, 9.302], [2.555, 3.722, 15.956], [6.542, 0.358, 17.701], [9.305, 1.908, 19.799], [10.394, 5.458, 23.366], [2.336, 5.463, 23.405], [7.904, 3.715, 21.597], [2.679, 2.35, 17.492], [1.188, 0.208, 22.986], [9.204, 9.004, 19.766], [10.431, 3.707, 21.408], [2.338, 8.957, 23.405], [6.998, 4.149, 18.636], [5.138, 5.469, 23.347], [10.512, 0.114, 19.134], [3.769, 8.962, 21.871], [10.634, 3.494, 19.27], [1.927, 5.494, 16.671], [3.89, 8.984, 19.687], [5.14, 1.969, 23.349], [9.251, 7.42, 17.826], [10.43, 7.209, 21.409], [5.179, 7.214, 21.388], [10.468, 5.413, 16.583], [6.421, 1.918, 19.67], [9.022, 5.465, 21.893], [5.136, 2.976, 14.428], [9.021, 1.965, 21.893], [1.189, 7.21, 22.988], [7.907, 7.217, 21.598], [6.429, 0.217, 22.98], [5.138, 8.966, 23.345], [2.576, 8.805, 17.993], [1.19, 3.709, 22.988], [2.65, 0.209, 21.587], [5.178, 3.712, 21.392], [4.66, 2.793, 17.439], [9.672, 5.46, 19.617], [4.341, 5.456, 19.706], [6.431, 3.716, 22.98], [5.235, 5.08, 16.459], [1.836, 4.122, 18.344], [7.578, 5.467, 23.41], [3.854, 2.017, 19.681], [2.653, 3.712, 21.59], [10.394, 8.965, 23.365], [7.802, 8.993, 18.04], [1.972, 6.522, 14.96], [2.34, 1.958, 23.405], [6.369, 9.042, 19.456], [6.431, 7.217, 22.977], [7.095, 2.537, 16.34], [5.922, 6.654, 13.875], [5.184, 7.31, 19.232], [8.391, 5.464, 17.871], [1.173, 1.742, 18.758], [3.77, 1.962, 21.873], [7.581, 1.968, 23.415], [7.903, 0.218, 21.599], [5.203, 3.636, 19.315], [7.578, 8.968, 23.411], [3.769, 5.464, 21.873], [5.215, 0.284, 19.208], [2.65, 7.212, 21.586], [9.021, 8.968, 21.891], [9.312, 3.515, 17.826], [2.621, 1.194, 15.628], [1.175, 8.804, 13.564], [5.177, 0.215, 21.392], [10.398, 1.959, 23.361], [10.429, 0.205, 21.406], [10.558, 7.419, 19.316], [7.815, 2.035, 18.222], [8.122, 2.436, 13.824], [5.636, 3.48, 16.023], [6.335, 2.286, 12.541], [2.201, 10.549, 11.302], [4.248, 7.58, 17.495], [7.191, 8.803, 16.192], [1.277, 9.033, 19.644], [0.833, 9.844, 17.392], [1.661, 6.96, 18.121], [9.491, 5.582, 15.102], [7.144, 0.373, 15.31], [3.723, 0.206, 17.63], [5.92, 7.034, 15.897], [7.7, 8.232, 12.686], [8.965, 0.29, 17.76], [2.994, 2.806, 13.942], [0.819, 9.02, 11.398], [-0.031, 1.802, 15.101], [9.49, 9.872, 11.754], [7.058, 0.237, 12.932], [0.521, 10.237, 15.265]]}, "notes_on_the_results": {"known_limit": "Where our DFT code holds a lanthanide's 4f shell in the core, it uses pslibrary's PAW files with an added f projector. That projector was set by agreement with VASP, so a repeat in VASP isn't wholly independent. "}, "run_times": ["melt and quench of 2 cells with the learned potential PET-MAD, 64 runs (165 atoms): 2,125 to 6,753 s each on 4 vCPUs (AMD EPYC, Intel Xeon).", "r²SCAN relaxation in our DFT code, 128 runs (165 atoms): 125 to 867 s each on 16 vCPUs (AMD EPYC, Intel Xeon).", "HSE06 single point in our DFT code, 4 runs (165 atoms): 452 to 1,089 s each on 16 vCPUs (AMD EPYC, Intel Xeon)."]}